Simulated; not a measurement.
{"formula": "Ba2NH", "space_group": "R-3m", "property": "refractive index and optical absorption", "method": {"name": "r²SCAN by independent particles, moved to HSE06's gap, without excitons, local fields, phonons or spin–orbit coupling", "program": "dft", "known_error": "In our tests on 54 crystals with direct gaps over 1.2 eV, it missed the refractive index measured below the gap by 3% on average, while Abbe numbers were about a quarter too high, and absorption near the edge was often only half the measured."}, "notes": ["The onsets share the error of HSE06's gap. In our tests on 150 semiconductors to which it gave 1 to 4 eV, HSE06 missed the measured gap by 0.3 eV on average, and was up to about 1 eV too narrow in ionic ones.", "Coordinates of k are in the reciprocal axes of the conventional cell.", "The remaining notes are on the crystal's structure and ground state.", "A real form can lie above another if it is made at high pressure or temperature. DFT can also misrank two forms, as r²SCAN puts rutile above anatase, and hcp Co above bcc.", "The gap in r²SCAN is typically 20 to 30% too narrow, by our tests."], "structure": {"cell": {"a": 4.008, "c": 20.714}, "sites": [["Ba", "6c", 0, 0, 0.2609], ["N", "3a", 0, 0, 0], ["H", "3b", 0, 0, 0.5]], "relaxed_in": "r²SCAN", "starting_structure": "a measured one from the Crystallography Open Database"}, "values": {"refractive_index_at_long_wavelengths": 2.37, "electronic_permittivity": 5.62, "refractive_index_at_589_nm": 2.69, "birefringence_at_long_wavelengths": 0.008, "birefringence_at_589_nm": 0.003, "abbe_number": null, "onset_of_direct_absorption_at_1_per_μm_eV": 2.26, "onset_above_band_gap_eV": 0.27, "onset_of_direct_absorption_at_10_per_μm_eV": 2.82, "direct_absorption_at_589_nm_per_μm": 0, "efficiency_of_an_ideal_solar_cell_0.5_μm_thick_by_direct_absorption_percent": 14.5}, "ground_state": {"method": "r²SCAN", "program": "dft", "energy_above_hull_meV_per_atom": 13, "magnetic_order": "none"}, "notes_on_the_results": {"notes": ["Every transition is moved up by 0.63 eV, which makes the least direct gap 2.24 eV, as in HSE06. The band gap in HSE06 is 1.98 eV, and without phonons nothing is absorbed between the two.", "The transition across r²SCAN's least direct gap, at a point near k = (0, 0.43, 1.47), is weak: its Kane energy 2|p|²/m is 0.04 eV, as a mean over polarisations (0.03 across c and 0.06 along c). No transition at that point up to 3.0 eV higher has a mean Kane energy of 1 eV.", "The polarisations' onsets lie close together: their spread, from where one reaches 1 per μm to where all do, is 0.01 eV.", "Up to 9 eV, the mean ε₂, smoothed, has peaks of 7.8 at 3.2 eV, 6.3 at 4.1 eV, 5.0 at 5.9 eV and 4.3 at 8.4 eV.", "The mean index rises by 0.3653 from 656 to 486 nm, for an Abbe number of 4.6, which doesn't count, since the crystal absorbs at or near those wavelengths.", "Sunlight (AM1.5G) offers 15.0 mA/cm² above the band gap of 1.98 eV, of which a film 500 nm thick on a mirror, with no reflection at its front, absorbs 9.5 by direct transitions. With only the radiative loss of a perfect absorber with that gap, a film's efficiency would be 14.5%.", "The remaining notes are on the crystal's structure and ground state.", "The crystal lies 13 meV per atom above another structure of this formula, one from OQMD in space group P-3m1."]}, "run_times": {"this_property": ["HSE06 single point with band energies (4 atoms, 196 k-points, bands at 5 k-points): 13 s on 16 vCPUs (AMD EPYC).", "r²SCAN single point with independent-particle optics, 2 runs (4 atoms, 196 k-points): 6 s (1 k-point for the optics, 18 empty bands) and 67 s (29 empty bands) on 4 vCPUs (AMD EPYC).", "Together these used 8.3 vCPU-minutes."]}}